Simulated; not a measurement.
{"formula": "Ba2SmUS6", "space_group": "P2_1/c", "property": "magnetic ground state among collinear orders", "method": {"name": "r²SCAN+rVV10", "program": "our DFT code", "known_error": "On compounds of Ce, Yb and the actinides in our tests, it told rightly whether a magnet has a net moment or is an antiferromagnet in 29 of 41, and gave moments to 30 of 43 that have no magnetic order. Its competing phases and elements may have used any of our builds. Put on one zero, their energies agreed within 0.13 meV per atom in nine of ten, but about one magnetic run in fifty ended in another state."}, "notes": ["The moments are spins alone, and a site's is that within a sphere whose radius is about 0.4 of its atom's shortest bond.", "A label such as S1 counts that element's sites, in the structure's order.", "The values with spin–orbit coupling rest on a further run, with no atom moved and the spins started along c. All the others leave it out. That run, and the one without it on the same k-points, are VASP's in r²SCAN, since our DFT code can't add it with our PAW files that hold 4f electrons in the core. VASP's hold them there too. A small change in an actinide's spin doesn't show that the coupling matters little.", "Sm is calculated as trivalent, with its 4f electrons held in the core, so their moment and levels are left out. Its PAW file is pslibrary's, regenerated with an added f projector that was set by agreement with VASP.", "Sm's empty 4f level may really lie below the conduction band, and narrow the gap.", "A partly filled 5f shell has several states in r²SCAN, and a calculation can end in one that is up to 0.1 eV per atom above the lowest, with another gap and another ranking of the magnetic orders.", "The moments on uranium are the spins alone, without the orbital moment, which opposes the spin and is usually as large or larger. The real moments on uranium, and their order, may be quite different, or they may vanish.", "r²SCAN puts the filled 5f levels of uranium too high and the empty ones too low, so the real gap may be much wider than r²SCAN's.", "With spin–orbit coupling a gap in r²SCAN+rVV10 is usually too narrow, so it needn't be nearer the real one than the gap without.", "The ground state's values with spin–orbit coupling are our DFT code's without it, plus the changes that VASP finds in r²SCAN, since our DFT code can't add it with our PAW files that hold 4f electrons in the core."], "caution": "Some of these results are doubtful; see the notes after them.", "structure": {"cell": {"a": 7.19, "b": 7.482, "c": 12.592, "beta": 124.75}, "sites": [["Ba", "4e", 0.2675, 0.0642, 0.7499], ["Sm", "2a", 0, 0, 0], ["U", "2d", 0.5, 0, 0.5], ["S", "4e", 0.1677, 0.0211, 0.2573], ["S", "4e", 0.2521, 0.6938, 0.0457], ["S", "4e", 0.3565, 0.2086, 0.0475]], "relaxed_in": "r²SCAN+rVV10", "starting_structure": "a calculated one from the Alexandria database"}, "values": {"magnetic_order_without_4f_moments": "antiferromagnetic", "kind_of_order_is_decided_in_this_method": true, "net_moment_without_4f_moments_μB_per_formula_unit": 0.0, "site_moments_without_4f_moments_μB": {"U": [1.17, -1.17], "S1": [0.04, -0.04], "S2": [0.04, -0.04], "S3": [0.04, -0.04]}, "with_spin_orbit": {"sizes_of_spin_moments_without_4f_moments_μB": {"U": 1.12}}, "without_it_on_the_same_k_points": {"sizes_of_spin_moments_without_4f_moments_μB": {"U": 1.17}}, "list_of_orders": [{"order": "the ground state's order (spins opposed in all of the U–U pairs at 7.19 Å, half at 7.33 Å and none at 7.48 Å)", "energy_meV_per_magnetic_atom": -2.5}, {"order": "spins opposed in none of the U–U pairs at 7.19 Å, half at 7.33 Å and all at 7.48 Å", "energy_meV_per_magnetic_atom": -1.5}, {"order": "spins opposed in none of the U–U pairs at 7.19 Å, half at 7.33 Å and none at 7.48 Å", "energy_meV_per_magnetic_atom": -1.4}, {"order": "spins opposed in all of the U–U pairs at 7.19 Å, half at 7.33 Å and all at 7.48 Å", "energy_meV_per_magnetic_atom": -0.5}, {"order": "parallel spins", "energy_meV_per_magnetic_atom": 0}]}, "ground_state": {"method": "r²SCAN+rVV10", "program": "our DFT code", "energy_above_hull_meV_per_atom": 0}, "notes_on_the_results": {"notes": ["By their coarse meshes of k-points, the list's energies can be several meV off.", "Spins are opposed in all of the U–U pairs at 7.19 Å and in half at 7.33 Å. The spins form alternating (1 0 −2) layers, 5.9 Å apart. With its spins parallel, the net moment is 1.00 μB per formula unit, which counts the spin outside the spheres too.", "This is the lowest state found from nine collinear starts. The list's distances and energies, per U, are from rougher runs with fewer k-points, on the structure relaxed from parallel spins. With the full k-points, and relaxed only where that promised a gain, this state lies 2.0 meV per U below parallel spins. Relaxing this order promised next to no gain, so its structure is the one to which the parallel start relaxed. The list leaves out further states, from −0.5 up.", "The ground state's band edges weren't searched for again with spin–orbit coupling, so its gap with that may be too wide."]}}